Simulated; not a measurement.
{"formula": "YTh3P4", "space_group": "Pm-3m", "property": "Bader charges", "method": {"name": "r²SCAN, with Bader's analysis of the density", "program": "our DFT code", "known_error": "In our tests on over 100 crystals, our DFT code's and VASP's mean charges of an element differed by 0.01 e in the median, and by about 0.3 e at most, in perchlorates, where our DFT code's match a calculation with all the electrons."}, "notes": ["A Bader charge is not an oxidation state: in a salt it's usually smaller, and in an alloy it also counts how the atoms share the space.", "Our own script averages the atoms' charges, and gives any maximum of the density on a bond between two like atoms of a non-metal or metalloid to those atoms.", "Electrons between the atoms, as in an electride, count as an atom's unless the density has a maximum there.", "The values leave out spin–orbit coupling."], "values": {"mean_charges_e": {"Y": 1.81, "Th": 1.92, "P": -1.9}, "mean_basin_volumes_Å3": {"Y": 15.9, "Th": 22.5, "P": 28.7}}, "structure": {"cell": {"a": 5.832}, "sites": [["Y", "1a", 0, 0, 0], ["Th", "3c", 0, 0.5, 0.5], ["P", "1b", 0.5, 0.5, 0.5], ["P", "3d", 0.5, 0, 0]], "relaxed_in": "r²SCAN", "starting_structure": "a calculated one from the Alexandria database"}, "ground_state": {"method": "r²SCAN", "program": "our DFT code", "energy_above_hull_meV_per_atom": 6, "magnetic_order": "none"}, "run_times": {"this_property": ["Our DFT code, r²SCAN single point with Bader charges (8 atoms, 500 k-points): 5 s on 4 vCPUs (AMD EPYC)."]}}